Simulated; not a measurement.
{"formula": "MgHfF6", "space_group": "Fm-3m", "property": "band gap", "method": {"name": "HSE06, without phonons or spin–orbit coupling, but for the values that name the coupling", "program": "dft", "known_error": "In our tests on 19 halides to which it gave over 6 eV, HSE06 was 2 eV narrower than the measured gap on average."}, "notes": ["The change that spin–orbit coupling makes to the gap is from HSE06 made self-consistent with it."], "structure": {"cell": {"a": 7.953}, "sites": [["Mg", "4a", 0, 0, 0], ["Hf", "4b", 0.5, 0.5, 0.5], ["F", "24e", 0.2486, 0, 0]], "relaxed_in": "r²SCAN", "starting_structure": "a calculated one, made by putting other elements into a structure from the Materials Project or the Crystallography Open Database and relaxing it with the learned potential PET-OMat"}, "values": {"band_gap_eV": 9.73, "gap_type": "direct", "valence_top_at": "Γ", "conduction_bottom_at": "Γ", "least_direct_gap_eV": 9.73, "band_gap_with_spin_orbit_eV": 9.72, "least_direct_gap_with_spin_orbit_eV": 9.72}, "ground_state": {"method": "r²SCAN", "program": "dft", "energy_above_hull_meV_per_atom": 0, "band_gap_eV": 8.37, "band_gap_with_spin_orbit_eV": 8.36, "magnetic_order": "none"}, "run_times": {"this_property": ["HSE06 single point, 2 runs (8 atoms): 7 s (4×4×4 k-mesh) and 12 s (3×3×3 k-mesh) on 16 vCPUs.", "HSE06+SOC single point (8 atoms, 3×3×3 k-mesh): 23 s on 16 vCPUs (Intel Xeon).", "Together these used 11 vCPU-minutes."]}}